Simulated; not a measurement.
{"formula": "UAs2", "space_group": "P4/nmm", "property": "a structure, formation energy and energy above competing phases from up to four learned potentials", "method": {"name": "a look by learned potentials, starting from the crystal as relaxed in r²SCAN", "program": "UPET 0.3.1; MACE 0.3.16; ASE 3.30", "run_in": "the learned potential PET-OMATPES", "as_run": ["Learned potentials relaxed the crystal again, with its symmetry kept, so the structure and all values here come from their relaxations and not from DFT's. They give no moments and no gap. This is PET-OMATPES's structure."], "in_general": "Up to four learned potentials, and not DFT, relax the crystal, its elements and its likeliest competing phases: PET-MAD 1.6 and PET-OMATPES, which learned r²SCAN, and PET-OMat and MACE-MPA-0, which learned PBE. The first that suits it gives the values. None has dispersion or tells magnetic orders apart. For nine in ten dense, nonmagnetic crystals, volume was within 1% of r²SCAN's, and energy above competing phases within 25 meV per atom. ASE relaxes each structure, and our own scripts compare their energies. A gas is taken as a solid, with a fixed correction to r²SCAN's gas in the potentials that learned that functional."}, "notes": ["potential | learned from | space group | volume (Å³ per atom) | formation energy (eV per atom) | height above the lowest mixture (meV per atom) | height above the formula's lowest other listed structure (meV per atom)", "PET-MAD is left out, since it didn't learn U soundly.", "Fixed settings of the potentials' relaxations of a crystal and its competing phases, unless a run says otherwise: BFGS moves the atoms and the cell together, in steps of up to 0.15 Å, until the forces are under 0.003 eV/Å or ten energies in a row lie within 0.04 meV per atom. It stops after 300 steps, or fewer in a cell of over 20 atoms, and has then settled only if its energy moved by under 2 meV per atom in the last fifth of those steps."], "values": {"volume_in_a_learned_potential_at_its_own_relaxed_structure_in_Å³_per_atom": 21.85, "formation_energy_in_a_learned_potential_at_its_own_relaxed_structures_in_eV_per_atom": -0.875, "energy_above_competing_phases_in_a_learned_potential_at_its_own_relaxed_structures_in_meV_per_atom": -27}, "structure": {"origin_choice": 2, "cell": {"a": 3.987, "c": 8.269}, "sites": [["U", "2c", 0.25, 0.25, 0.2823], ["As", "2a", 0.75, 0.25, 0], ["As", "2c", 0.25, 0.25, 0.6387]], "relaxed_in": "r²SCAN", "starting_structure": "a measured one from the Crystallography Open Database"}, "notes_on_the_results": {"notes": ["Learned potentials relaxed the crystal again, with its symmetry kept, so the structure and all values here come from their relaxations and not from DFT's. They give no moments and no gap. This is PET-OMATPES's structure.", "Relaxed UAs₂: space group P4/nmm, 6 atoms in the primitive cell, 21.85 Å³ per atom, 9.82 g/cm³", "{\"group\": \"P4/nmm\", \"origin\": 2, \"cell\": {\"a\": 3.979, \"c\": 8.28}, \"sites\": [[\"U\", \"2c\", 0.25, 0.25, 0.2816], [\"As\", \"2a\", 0.75, 0.25, 0], [\"As\", \"2c\", 0.25, 0.25, 0.6389]]}", "Neighbours: U has 9 As (4 at 2.89, 1 at 2.96 and 4 at 3.07 Å). As1 has 4 As at 2.81 Å and 4 U at 3.07 Å. As2 has 5 U (4 at 2.89 and 1 at 2.96 Å). The shortest U–U distance is 3.98 Å.", "PET-OMATPES | r²SCAN | P4/nmm | 21.85 | −0.875 | −27 | −36", "PET-OMat | PBE | P4/nmm | 21.18 | −0.664 | −82 | −87", "MACE-MPA-0 | PBE | P4/nmm | 21.19 | −0.651 | −80 | −69", "Each potential's energies are on its own scale. It relaxed the elements too, and the listed phases that were likeliest to compete: one compound of another formula and one other structure of this formula. In PET-OMATPES the energy above these competing phases is −27 meV per atom, which is the height above the mixture.", "In each potential, the lowest mixture is 78% U₃As₄ (from the Materials Project, space group I-43d) and 22% elemental As (space group R-3m), by atoms. In each potential, the formula's lowest other listed structure is UAs₂ (from the Materials Project, space group Pnma).", "Relaxing the crystal took 11 steps in PET-OMATPES (from PET-OMat's result), 10 steps in PET-OMat and 8 steps in MACE-MPA-0."]}, "run_times": {"this_calculation": ["The learned potentials MACE-MPA-0, PET-OMat and PET-OMATPES, relaxation in each, 6 runs: from 18 s (6 atoms) to 28 s (12 atoms) on 4 vCPUs (AMD EPYC), summing to 2.5 min.", "The learned potentials MACE-MPA-0, PET-MAD, PET-OMat and PET-OMATPES, relaxation in each (2 atoms): 41 s on 4 vCPUs (AMD EPYC).", "Together these used 13 vCPU-minutes."]}}